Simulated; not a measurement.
{"formula": "ScPuSe2", "space_group": "R-3m", "property": "plasma frequency and Fermi velocity", "method": {"name": "r²SCAN", "program": "The DFT code and BoltzTraP2 26.3.1", "known_error": "In our tests on 28 metals, its plasma frequencies missed the measured ones by 13% in the median and were mostly too high, most of all in the magnets Fe and FeSn, at 1.7 and 2.6 times the measured."}, "notes": ["BoltzTraP2 interpolated the bands from 266 irreducible k-points. The sums over the Fermi surface are at 300 K, without spin–orbit coupling. The plasma frequency is Drude's, unscreened. All electrons are taken to have one mean free path λ, which isn't calculated. Correlations that make electrons heavier are left out.", "In reality an actinide's 5f bands are much changed by spin–orbit coupling and by correlation, which are left out, so these figures are only a rough guide wherever those bands reach the Fermi level.", "These are the figures of the magnetic order that is given, and can change much with that order.", "The remaining notes are on the crystal's structure and ground state.", "A partly filled 5f shell has several states in r²SCAN, and a calculation can end in one that is up to 0.1 eV per atom above the lowest, with another gap and another ranking of the magnetic orders. In our tests, r²SCAN's volumes for metals with moments on plutonium ran from 6% too small to 10% too large.", "The ground state's moments on plutonium are the spins alone, without the orbital moments that spin–orbit coupling brings. The real moments on plutonium, and their order, may be quite different, and in many such metals they vanish.", "DFT can miss strong correlation in the 5f bands of plutonium, so the real states at the Fermi level may be quite different.", "r²SCAN can give a metal moments that are too large, or that the real one lacks, and can choose the wrong order."], "structure": {"cell": {"a": 3.929, "c": 20.519}, "sites": [["Sc", "3a", 0, 0, 0], ["Pu", "3b", 0, 0, 0.5], ["Se", "6c", 0, 0, 0.2586]], "relaxed_in": "r²SCAN", "starting_structure": "a calculated one from the Alexandria database"}, "values": {"plasma_frequency_eV": 3.06, "rms_fermi_velocity_1e5_m_per_s": 2.85, "resistivity_times_mean_free_path_1e-16_ohm_m2": 20.2, "lowest_plasma_frequency_eV": 2.33, "highest_plasma_frequency_eV": 3.36, "resistivity_times_mean_free_path_along_best_axis_1e-16_ohm_m2": 17.1, "resistivity_times_mean_free_path_along_worst_axis_1e-16_ohm_m2": 31.8, "spin_polarisation_of_current_percent": -65}, "ground_state": {"method": "r²SCAN", "program": "dft", "energy_above_hull_meV_per_atom": 2, "magnetic_order": "ferromagnetic"}, "notes_on_the_results": {"notes": ["The plasma frequency is 3.36 eV in the ab plane and 2.33 along c, with a root mean square of 3.06.", "The resistivity times λ is 17.1 × 10⁻¹⁶ Ω m² in the ab plane and 31.8 along c, with a harmonic mean of 20.2.", "The mean plasma frequency is 1.29 eV for the majority spin and 2.77 eV for the minority spin, which add in squares. In these sums the two spins have 0.76 and 0.24 states per eV and atom, with root-mean-square velocities of 1.38 and 5.30 × 10⁵ m/s. With one relaxation time, the current's spin polarisation is 65%, in favour of the minority spin."]}, "run_times": {"this_property": ["r²SCAN single point with band energies, 3 runs (4 atoms, 2,704 k-points, spin-polarised): from 84 s (bands at 98 k-points) to 2.3 min (bands at 320 k-points) on 16 vCPUs (Intel Xeon), summing to 5.9 min.", "BoltzTraP2, band interpolation and Boltzmann transport, 2 runs (4 atoms, 9 bands): 8 s (98 irreducible k-points) and 10 s (266 irreducible k-points) on 4 vCPUs (AMD EPYC).", "Together these used 96 vCPU-minutes."]}}